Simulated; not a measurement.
{"series": "Ions by the loss of Br from CClBr2X, in the gas", "what_changes": "the ligand X", "about": "These values are gathered from the members' own records, and the series may have further members that aren't given here. A pair of members is compared in the methods that have both. The methods disagree on it if two put it in opposite orders, each by more than any stated margin, and it's otherwise too close to tell if one is within that margin. Signs are counted likewise. A percentage is null where the mean size is within the margin. Agreement between methods doesn't show that they're right.", "quantities": [{"quantity": "the threshold at 0 K of dissociative attachment, with the electron on what is lost, in eV", "methods_and_checks": ["A threshold is the least energy that an electron has to bring for the parts at rest, with no barrier or resonance calculated, and a negative one means that the step gives out energy. Single points in PySCF, in a triple-zeta basis with diffuse functions (quadruple zeta for CCSD(T)), on ωB97X-D3(BJ) structures, with a shared spin–orbit shift and, unless the value is vertical, zero-point energy. A member may never have been made. Each ion has the lowest form that any start reached. Other isomers weren't searched for, and may lie lower. Thresholds of attachment aren't checked against measurements."], "members": [{"member": "e⁻ + CHClBr2 → CHClBr + Br⁻ (X = H)", "ωB97M-V": -0.77, "PBE0-D3(BJ)": -0.81, "r²SCAN-D4": -0.95, "B2GP-PLYP-D3(BJ)": -0.76, "CCSD(T)": -0.75}, {"member": "e⁻ + CFClBr2 → CFClBr + Br⁻ (X = F)", "ωB97M-V": -0.75, "PBE0-D3(BJ)": -0.84, "r²SCAN-D4": -0.94, "B2GP-PLYP-D3(BJ)": -0.79, "CCSD(T)": -0.75}, {"member": "e⁻ + CClBr2I → CClBrI + Br⁻ (X = I)", "ωB97M-V": -1.04, "PBE0-D3(BJ)": -1.13, "r²SCAN-D4": -1.27, "B2GP-PLYP-D3(BJ)": -1.02, "CCSD(T)": -1.04}], "agreement": {"margin": 0.05, "all methods": {"on_each_member's_sign": {"agree": 3, "disagree": 0}, "on_each_pair's_order": {"agree": 2, "disagree": 0, "too_close_to_tell": 1}}, "PBE0-D3(BJ) against ωB97M-V": {"on_each_member's_sign": {"agree": 3, "disagree": 0}, "on_each_pair's_order": {"agree": 2, "disagree": 0, "too_close_to_tell": 1}, "mean_difference": -0.0733, "mean_absolute_difference_as_percent_of_the_mean_size": 8.6, "mean_absolute_difference_in_changes_between_members_as_percent_of_their_mean_size": 17.2}, "r²SCAN-D4 against ωB97M-V": {"on_each_member's_sign": {"agree": 3, "disagree": 0}, "on_each_pair's_order": {"agree": 2, "disagree": 0, "too_close_to_tell": 1}, "mean_difference": -0.2, "mean_absolute_difference_as_percent_of_the_mean_size": 23.4, "mean_absolute_difference_in_changes_between_members_as_percent_of_their_mean_size": 17.2}, "B2GP-PLYP-D3(BJ) against ωB97M-V": {"on_each_member's_sign": {"agree": 3, "disagree": 0}, "on_each_pair's_order": {"agree": 2, "disagree": 0, "too_close_to_tell": 1}, "mean_difference": -0.00333, "mean_absolute_difference_as_percent_of_the_mean_size": 2.7, "mean_absolute_difference_in_changes_between_members_as_percent_of_their_mean_size": 20.7}, "CCSD(T) against ωB97M-V": {"on_each_member's_sign": {"agree": 3, "disagree": 0}, "on_each_pair's_order": {"agree": 2, "disagree": 0, "too_close_to_tell": 1}, "mean_difference": 0.00667, "mean_absolute_difference_as_percent_of_the_mean_size": 0.8, "mean_absolute_difference_in_changes_between_members_as_percent_of_their_mean_size": 6.9}}}, {"quantity": "the threshold at 0 K of dissociative ionisation, in eV", "methods_and_checks": ["A threshold is the least energy that an electron has to bring for the parts at rest, with no barrier or resonance calculated, and a negative one means that the step gives out energy. Single points in PySCF, in a triple-zeta basis with diffuse functions (quadruple zeta for CCSD(T)), on ωB97X-D3(BJ) structures, with a shared spin–orbit shift and, unless the value is vertical, zero-point energy. A member may never have been made. Each ion has the lowest form that any start reached. Other isomers weren't searched for, and may lie lower. The check that follows covers only the members that are marked as within it. On 16 measured thresholds of dissociative ionisation (of halomethanes, three hydrides and three carbonyls), ωB97M-V is off by a mean of 0.25 eV (2.1%), which passes the limit of 3% that was set beforehand, as do its trends."], "members": [{"member": "e⁻ + CHClBr2 → CHClBr⁺ + Br + 2 e⁻ (X = H)", "note": "It's within the check.", "ωB97M-V": 10.58, "PBE0-D3(BJ)": 10.67, "r²SCAN-D4": 10.6, "B2GP-PLYP-D3(BJ)": 10.59, "CCSD(T)": 10.67}, {"member": "e⁻ + CFClBr2 → CFClBr⁺ + Br + 2 e⁻ (X = F)", "note": "It's within the check.", "ωB97M-V": 10.49, "PBE0-D3(BJ)": 10.55, "r²SCAN-D4": 10.5, "B2GP-PLYP-D3(BJ)": 10.51, "CCSD(T)": 10.61}, {"member": "e⁻ + CClBr2I → CClBrI⁺ + Br + 2 e⁻ (X = I)", "note": "It's within the check.", "ωB97M-V": 9.92, "PBE0-D3(BJ)": 9.89, "r²SCAN-D4": 9.78, "B2GP-PLYP-D3(BJ)": 9.88, "CCSD(T)": 9.97}], "agreement": {"margin": 0.05, "all methods": {"on_each_member's_sign": {"agree": 3, "disagree": 0}, "on_each_pair's_order": {"agree": 3, "disagree": 0}}, "PBE0-D3(BJ) against ωB97M-V": {"on_each_member's_sign": {"agree": 3, "disagree": 0}, "on_each_pair's_order": {"agree": 3, "disagree": 0}, "mean_difference": 0.04, "mean_absolute_difference_as_percent_of_the_mean_size": 0.6, "mean_absolute_difference_in_changes_between_members_as_percent_of_their_mean_size": 18.2}, "r²SCAN-D4 against ωB97M-V": {"on_each_member's_sign": {"agree": 3, "disagree": 0}, "on_each_pair's_order": {"agree": 3, "disagree": 0}, "mean_difference": -0.0367, "mean_absolute_difference_as_percent_of_the_mean_size": 0.5, "mean_absolute_difference_in_changes_between_members_as_percent_of_their_mean_size": 24.2}, "B2GP-PLYP-D3(BJ) against ωB97M-V": {"on_each_member's_sign": {"agree": 3, "disagree": 0}, "on_each_pair's_order": {"agree": 3, "disagree": 0}, "mean_difference": -0.00333, "mean_absolute_difference_as_percent_of_the_mean_size": 0.2, "mean_absolute_difference_in_changes_between_members_as_percent_of_their_mean_size": 9.1}, "CCSD(T) against ωB97M-V": {"on_each_member's_sign": {"agree": 3, "disagree": 0}, "on_each_pair's_order": {"agree": 3, "disagree": 0}, "mean_difference": 0.0867, "mean_absolute_difference_as_percent_of_the_mean_size": 0.8, "mean_absolute_difference_in_changes_between_members_as_percent_of_their_mean_size": 10.6}}}, {"quantity": "the threshold at 0 K of dissociative attachment, with the electron on what remains, in eV", "methods_and_checks": ["A threshold is the least energy that an electron has to bring for the parts at rest, with no barrier or resonance calculated, and a negative one means that the step gives out energy. Single points in PySCF, in a triple-zeta basis with diffuse functions (quadruple zeta for CCSD(T)), on ωB97X-D3(BJ) structures, with a shared spin–orbit shift and, unless the value is vertical, zero-point energy. A member may never have been made. Each ion has the lowest form that any start reached. Other isomers weren't searched for, and may lie lower. Thresholds of attachment aren't checked against measurements."], "members": [{"member": "e⁻ + CHClBr2 → CHClBr⁻ + Br (X = H)", "ωB97M-V": 0.93, "PBE0-D3(BJ)": 1.1, "r²SCAN-D4": 1.0, "B2GP-PLYP-D3(BJ)": 1.01, "CCSD(T)": 0.94}, {"member": "e⁻ + CFClBr2 → CFClBr⁻ + Br (X = F)", "ωB97M-V": 0.27, "PBE0-D3(BJ)": 0.41, "r²SCAN-D4": 0.26, "B2GP-PLYP-D3(BJ)": 0.32, "CCSD(T)": 0.27}, {"member": "e⁻ + CClBr2I → CClBrI⁻ + Br (X = I)", "ωB97M-V": -0.05, "PBE0-D3(BJ)": 0.01, "r²SCAN-D4": -0.17, "B2GP-PLYP-D3(BJ)": 0.01, "CCSD(T)": -0.1}], "agreement": {"margin": 0.05, "all methods": {"on_each_member's_sign": {"agree": 2, "disagree": 0, "too_close_to_tell": 1}, "on_each_pair's_order": {"agree": 3, "disagree": 0}}, "PBE0-D3(BJ) against ωB97M-V": {"on_each_member's_sign": {"agree": 2, "disagree": 0, "too_close_to_tell": 1}, "on_each_pair's_order": {"agree": 3, "disagree": 0}, "mean_difference": 0.123, "mean_absolute_difference_as_percent_of_the_mean_size": 29.6, "mean_absolute_difference_in_changes_between_members_as_percent_of_their_mean_size": 11.2}, "r²SCAN-D4 against ωB97M-V": {"on_each_member's_sign": {"agree": 2, "disagree": 0, "too_close_to_tell": 1}, "on_each_pair's_order": {"agree": 3, "disagree": 0}, "mean_difference": -0.02, "mean_absolute_difference_as_percent_of_the_mean_size": 16.0, "mean_absolute_difference_in_changes_between_members_as_percent_of_their_mean_size": 19.4}, "B2GP-PLYP-D3(BJ) against ωB97M-V": {"on_each_member's_sign": {"agree": 2, "disagree": 0, "too_close_to_tell": 1}, "on_each_pair's_order": {"agree": 3, "disagree": 0}, "mean_difference": 0.0633, "mean_absolute_difference_as_percent_of_the_mean_size": 15.2, "mean_absolute_difference_in_changes_between_members_as_percent_of_their_mean_size": 3.1}, "CCSD(T) against ωB97M-V": {"on_each_member's_sign": {"agree": 2, "disagree": 0, "too_close_to_tell": 1}, "on_each_pair's_order": {"agree": 3, "disagree": 0}, "mean_difference": -0.0133, "mean_absolute_difference_as_percent_of_the_mean_size": 4.8, "mean_absolute_difference_in_changes_between_members_as_percent_of_their_mean_size": 6.1}}}]}